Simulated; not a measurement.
{"reaction": "B(NEt2)3 + H2O → B(NEt2)2(OH) + HNEt2", "what": "Exchange of NEt2 in tris(diethylamino)borane with H2O, in the gas", "ligands": {"NEt2": "diethylamido", "OH": "hydroxo"}, "about": "Each species is calculated as one uncharged molecule in vacuum, in its lowest form found, whatever its form in a real solid, liquid or vapour. Molecules are chosen to fill series, and some have never been made.", "series": ["Exchange of NEt2 in M(NEt2)3 with H2O, in the gas", "Exchange of X in BX3 with H2O, in the gas", "Exchange of NEt2 in B(NEt2)3 with a co-reactant, in the gas"], "method": {"program": "The DFT code, in Gaussian basis sets, with all electrons and scalar relativity (X2C).", "structures": "Shapes, conformers and spins were searched with the learned potential OrbMol-v2. The lowest few of each spin were then relaxed in PBE0-D3(BJ), which also gave the harmonic vibrations. That used x2c-TZVPPall on C and H, and the energies' basis on other atoms.", "energies": "Single points on those structures, each with a search for lower electronic states, in x2c-TZVPPall (quadruple zeta from K on) with added diffuse functions, and with no counterpoise correction. Open shells are unrestricted, and so is a singlet where that lowers it. Each species has the spin that is lowest in ωB97M-V, which is the main method. ωB97M(2) is a double hybrid.", "CCSD(T)": "On restricted Hartree–Fock orbitals, in x2c-TZVPPall, plus MP2's change on going to x2c-QZVPPall with added diffuse functions. Hf to Hg instead have cc-pwCVTZ-PP and cc-pwCVQZ-PP, with core potentials. The valence is correlated, with any shells just under it, and the rest is frozen. It isn't extrapolated to a complete basis.", "thermal_terms": "An ideal gas at 1 bar, of rigid rotors with PBE0-D3(BJ)'s unscaled harmonic vibrations. The entropy of modes under about 100 cm⁻¹ is damped by Grimme's formula. Only one conformer counts, so entropies and free energies of floppy molecules are rough. All the methods share these terms, and the spin–orbit shift.", "charges_and_bond_orders": "Intrinsic charges and spin populations come from the DFT code's own form of intrinsic atomic orbitals, and bond orders are Wiberg–Mayer indices in similar orbitals.", "spin_orbit_coupling": "Only degenerate radicals' first-order lowering is counted, from their PBE0 orbitals, or for a free atom from the DFT code's built-in PBE atom."}, "check_against_measurements": "This reaction counts as unchecked, as the check had too few cases like it. On 30 measured exchange enthalpies (nearly all the mean, per ligand, of replacing all of a centre's halides, methyls or hydrides with HF or water), ωB97M-V is off by a mean of 5 kJ/mol (11%), and passes the marks that were set beforehand.", "check_of_the_search": "Of 139 random reactions that were searched again, with 2.5 times the effort and other random starts, 0 of 263 species and 2 of 32 saddles came out over 4 kJ/mol lower. The largest fall in a barrier was 41 kJ/mol (13%). The reaction enthalpies moved by a mean of 0.1 kJ/mol (0.04%). That leaves out 1 whose repeat hadn't ended.", "products_less_reactants": {"enthalpy_at_298_K_kJ_per_mol": {"ωB97M-V": -30.4, "PBE0-D3(BJ)": -30.1, "r²SCAN-D4": -34.8, "ωB97M(2)": -30.1, "CCSD(T)": -28.8}, "agreement": "The 5 values agree on its sign. They span 6 kJ/mol, or 20% of ωB97M-V's.", "its_parts_kJ_per_mol": {"ωB97M-V electronic energy": -33.5, "spin–orbit shift": 0.0, "PBE0-D3(BJ) zero-point energy": 7.9, "heating to 298 K": -4.8}, "PBE0-D3(BJ)_entropy_at_298_K_J_per_mol_K": 53, "ωB97M-V_Gibbs_energy_at_1_bar_kJ_per_mol": {"298 K": -46, "500 K": -59, "700 K": -72}, "D3(BJ)_dispersion's_part_of_PBE0's_value_kJ_per_mol": 21.0}, "barrier": {"path": "One step, in the reactant's spin, in which one molecule of the co-reactant binds to the centre, and passes a hydrogen to the leaving ligand's donor atom. No other mechanism was searched, and one may be faster. Any complex of the two reactants isn't calculated here. Where a Lewis acid meets a base such as NH3 or H2O, the barrier from their complex can be higher by 100 kJ/mol or more.", "search": "It's the lowest found in 48 tries with the learned potential OrbMol-v2, refined in PBE0-D3(BJ). Only the potential's own saddle, which lies close by, was followed downhill to both sides.", "check_against_measurements": "This kind of step is unchecked, as the check had no such case. A check on 9 measured activation energies (of β-hydride elimination from alkyls of B, Al and Ga, and of the decay of SiH4, Si2H6 and GeH4) missed its marks, as only 5 gave a saddle in PBE0. With ωB97M-V added for such saddles, 9 of the same cases give one, and ωB97M-V is off by a mean of 10 kJ/mol (6.3%), and most on Si2H6, whose saddle lies under its products. Its changes between like molecules are 83% off, and too few are clear for a verdict.", "from_the_separate_reactants_to_the_saddle_without_tunnelling": {"enthalpy_at_298_K_kJ_per_mol": {"ωB97M-V": 99.6, "PBE0-D3(BJ)": 97.7, "r²SCAN-D4": 91.4, "ωB97M(2)": 104.6, "CCSD(T)": 105.1}, "agreement": "The 5 values agree on its sign. They span 14 kJ/mol, or 14% of ωB97M-V's.", "its_parts_kJ_per_mol": {"ωB97M-V electronic energy": 106.9, "spin–orbit shift": 0.0, "PBE0-D3(BJ) zero-point energy": -1.4, "heating to 298 K": -5.9}, "PBE0-D3(BJ)_entropy_at_298_K_J_per_mol_K": -150, "ωB97M-V_Gibbs_energy_at_1_bar_kJ_per_mol": {"298 K": 144, "500 K": 174, "700 K": 202}, "D3(BJ)_dispersion's_part_of_PBE0's_value_kJ_per_mol": -18.5}, "saddle_in_PBE0-D3(BJ)": {"imaginary_wavenumber_cm⁻¹": 1284, "breaking": [{"bond": "O–H", "length_Å": 1.214, "order": 0.4}, {"bond": "B–N", "length_Å": 1.603, "order": 0.76}], "forming": [{"bond": "N–H", "length_Å": 1.287, "order": 0.41}, {"bond": "B–O", "length_Å": 1.8, "order": 0.46}], "moving_hydrogen's_intrinsic_charge_e": 0.36, "centre's_intrinsic_charge_e": 0.42, "atoms_Å": "B 0.000 0.000 0.000; C 0.278 1.957 -3.293; C 0.644 0.740 -2.463; N -0.405 0.366 -1.507; C -1.528 -0.337 -2.120; C -1.205 -1.766 -2.517; H 1.092 2.209 -3.976; H 0.091 2.823 -2.655; H -0.615 1.786 -3.897; H 0.876 -0.099 -3.125; H 1.552 0.939 -1.891; H -1.871 0.227 -2.992; H -2.350 -0.347 -1.408; H -0.418 -1.821 -3.271; H -2.090 -2.251 -2.933; H -0.885 -2.337 -1.645; C 1.934 -2.888 -0.174; C 2.031 -1.435 -0.628; N 1.368 -0.470 0.214; C 1.968 -0.246 1.511; C 3.226 0.609 1.457; H 2.508 -3.531 -0.845; H 2.332 -3.030 0.833; H 0.899 -3.234 -0.179; H 1.609 -1.369 -1.630; H 3.092 -1.174 -0.734; H 1.225 0.246 2.142; H 2.206 -1.194 2.014; H 3.995 0.155 0.829; H 3.650 0.738 2.456; H 3.007 1.600 1.052; C -1.900 -2.800 1.386; C -0.942 -1.655 1.681; N -1.100 -0.513 0.813; C -2.311 0.251 1.031; C -2.364 0.983 2.365; H -1.719 -3.634 2.068; H -1.771 -3.161 0.363; H -2.943 -2.502 1.504; H -1.054 -1.368 2.736; H 0.079 -2.016 1.577; H -2.407 0.993 0.237; H -3.191 -0.399 0.941; H -2.340 0.293 3.211; H -1.517 1.665 2.446; H -3.287 1.562 2.443; O -0.063 1.777 0.278; H -0.487 1.443 -0.808; H 0.823 2.130 0.173"}}, "rates": {"method": "Transition-state theory for this one path, with no tunnelling or recrossing, for a free precursor molecule in 100 Pa of the co-reactant. It's capped where the step or its reverse would outrun the collisions of hard spheres 5 Å across. Where the two bind by over about 90 kJ/mol, most of the precursor can be held as their complex, and reacts more slowly than this. It's the forward rate alone, in the high-pressure limit, so a small molecule at a reactor's pressure can be far slower, and a surface far faster. The rates aren't checked against measurements, and an error of 10 kJ/mol changes one 8-fold at 300 °C. The methods share their entropies, whose error can be tenfold too, and isn't in the spread.", "200 °C": {"log10_of_the_rate_per_s": {"ωB97M-V": -8.8, "PBE0-D3(BJ)": -8.5, "r²SCAN-D4": -7.9, "ωB97M(2)": -9.3, "CCSD(T)": -9.4}, "spread_across_methods_in_powers_of_ten": 1.5, "in_ωB97M-V": {"set_by": "the saddle", "ΔH_kJ_per_mol": 100, "log10_of_the_prefactor_of_exp(−ΔH/RT)_per_s": 2.3}}, "300 °C": {"log10_of_the_rate_per_s": {"ωB97M-V": -6.7, "PBE0-D3(BJ)": -6.5, "r²SCAN-D4": -6.0, "ωB97M(2)": -7.2, "CCSD(T)": -7.2}, "spread_across_methods_in_powers_of_ten": 1.2, "in_ωB97M-V": {"set_by": "the saddle", "ΔH_kJ_per_mol": 101, "log10_of_the_prefactor_of_exp(−ΔH/RT)_per_s": 2.5}}, "400 °C": {"log10_of_the_rate_per_s": {"ωB97M-V": -5.2, "PBE0-D3(BJ)": -5.1, "r²SCAN-D4": -4.6, "ωB97M(2)": -5.6, "CCSD(T)": -5.7}, "spread_across_methods_in_powers_of_ten": 1.1, "in_ωB97M-V": {"set_by": "the saddle", "ΔH_kJ_per_mol": 101, "log10_of_the_prefactor_of_exp(−ΔH/RT)_per_s": 2.6}}}, "species": [{"species": "B(NEt2)3", "name": "tris(diethylamino)borane", "formula": "C12H30BN3", "spin": "singlet", "starts_relaxed": {"by the learned potential": 60, "by DFT, until clearly higher": 2}, "in_PBE0-D3(BJ)": {"bonds_to_the_centre": [{"ligand": "NEt2", "count": 3, "distances_Å": {"B–N": 1.439}, "bond_order": 1.12, "relaxed_force_constant_N_per_m": 517, "ligand's_intrinsic_charge_e": -0.11}], "angles_degrees": {"N–B–N": [120]}, "centre's_charge_e": {"intrinsic": 0.34, "Bader": 2.24}, "dipole_moment_D": 0.0, "highest_filled_level_eV": -5.81, "orbital_gap_eV": 5.52, "zero_point_energy_kJ_per_mol": 1116.4, "entropy_at_298_K_J_per_mol_K": 601, "strongest_harmonic_infrared_bands_[cm⁻¹,km/mol]": [[1304, 392], [1468, 497], [1477, 242], [2995, 321], [3125, 365]], "atoms_Å": "B 0.000 0.000 0.000; C 0.049 2.443 -2.648; C 0.606 1.105 -2.185; N -0.311 0.349 -1.361; C -1.559 -0.036 -1.983; C -1.384 -0.946 -3.189; H 0.808 2.995 -3.205; H -0.257 3.049 -1.793; H -0.815 2.324 -3.304; H 0.924 0.528 -3.064; H 1.504 1.283 -1.594; H -2.146 0.843 -2.281; H -2.150 -0.559 -1.231; H -0.856 -0.449 -4.006; H -2.358 -1.258 -3.572; H -0.820 -1.841 -2.918; C 2.771 -2.304 -0.012; C 2.270 -0.964 -0.529; N 1.357 -0.298 0.374; C 1.886 0.052 1.674; C 3.052 1.027 1.616; H 3.398 -2.788 -0.764; H 3.370 -2.198 0.894; H 1.932 -2.967 0.213; H 1.741 -1.124 -1.468; H 3.134 -0.328 -0.766; H 1.076 0.505 2.244; H 2.196 -0.841 2.234; H 3.922 0.599 1.114; H 3.362 1.306 2.625; H 2.767 1.936 1.082; C -2.213 -1.969 2.051; C -1.030 -1.013 2.068; N -1.046 -0.052 0.987; C -2.173 0.854 0.954; C -2.274 1.747 2.181; H -2.110 -2.711 2.846; H -2.268 -2.496 1.096; H -3.162 -1.453 2.208; H -0.988 -0.515 3.046; H -0.110 -1.590 1.978; H -2.062 1.482 0.070; H -3.120 0.311 0.829; H -2.457 1.174 3.093; H -1.353 2.316 2.320; H -3.100 2.453 2.068"}}, {"species": "H2O", "name": "water", "formula": "H2O", "smiles": "O", "spin": "singlet"}, {"species": "B(NEt2)2(OH)", "name": "bis(diethylamino)(hydroxy)borane", "formula": "C8H21BN2O", "spin": "singlet", "starts_relaxed": {"by the learned potential": 48, "by DFT, until clearly higher": 2}, "in_PBE0-D3(BJ)": {"bonds_to_the_centre": [{"ligand": "NEt2", "count": 1, "distances_Å": {"B–N": 1.435}, "bond_order": 1.12, "relaxed_force_constant_N_per_m": 530, "ligand's_intrinsic_charge_e": -0.13}, {"ligand": "NEt2", "count": 1, "distances_Å": {"B–N": 1.424}, "bond_order": 1.15, "relaxed_force_constant_N_per_m": 552, "ligand's_intrinsic_charge_e": -0.1}, {"ligand": "OH", "count": 1, "distances_Å": {"B–O": 1.39}, "bond_order": 1.05, "relaxed_force_constant_N_per_m": 532, "ligand's_intrinsic_charge_e": -0.25}], "angles_degrees": {"N–B–N": [124], "N–B–O": [116, 120]}, "centre's_charge_e": {"intrinsic": 0.47, "Bader": 2.29}, "dipole_moment_D": 1.5, "highest_filled_level_eV": -5.88, "orbital_gap_eV": 5.63, "zero_point_energy_kJ_per_mol": 788.5, "entropy_at_298_K_J_per_mol_K": 510, "strongest_harmonic_infrared_bands_[cm⁻¹,km/mol]": [[1314, 266], [1450, 158], [1503, 110], [1529, 382], [3128, 135]], "atoms_Å": "B 0.000 0.000 0.000; C 0.419 3.532 0.696; C -0.221 2.511 -0.231; N 0.535 1.283 -0.356; C 1.911 1.429 -0.786; C 2.058 2.108 -2.139; H 0.593 3.102 1.684; H 1.373 3.899 0.313; H -0.240 4.395 0.810; H -1.200 2.253 0.166; H -0.395 2.977 -1.211; H 2.505 1.980 -0.043; H 2.351 0.433 -0.857; H 1.493 1.570 -2.902; H 1.702 3.140 -2.118; H 3.108 2.129 -2.438; C -3.514 0.914 -0.427; C -2.287 0.265 -1.049; N -1.379 -0.342 -0.100; C -1.856 -1.575 0.503; C -1.763 -2.786 -0.412; H -4.144 1.355 -1.203; H -3.236 1.702 0.275; H -4.123 0.189 0.115; H -2.621 -0.491 -1.771; H -1.734 1.002 -1.631; H -2.892 -1.436 0.828; H -1.271 -1.762 1.403; H -0.724 -2.972 -0.684; H -2.339 -2.647 -1.329; H -2.153 -3.676 0.089; O 0.838 -1.004 0.471; H 1.685 -0.666 0.759"}}, {"species": "HNEt2", "name": "diethylamine", "formula": "C4H11N", "smiles": "CCNCC", "spin": "singlet"}], "run_times": ["search over shapes, conformers and spins, with the learned potential OrbMol-v2, 4 runs (3 to 46 atoms): 13 to 491 s each on 4 vCPUs (AMD EPYC).", "PBE0-D3(BJ) relaxations and vibrations, in the DFT code, 2 runs (33 to 46 atoms): 183 to 507 s each on 16 vCPUs (AMD EPYC, Intel Xeon).", "single points in four functionals, with PBE0's charges and bond orders, in the DFT code, 3 runs (33 to 49 atoms): 152 to 406 s each on 16 vCPUs (AMD EPYC).", "PBE0-D3(BJ) relaxations and vibrations, in the DFT code, 2 runs (3 to 16 atoms): 7 to 40 s each on 4 vCPUs (AMD EPYC).", "single points in four functionals, with PBE0's charges and bond orders, in the DFT code, 2 runs (3 to 16 atoms): 13 to 66 s each on 4 vCPUs (AMD EPYC).", "CCSD(T) in a triple-zeta basis, and MP2 in a quadruple-zeta one, in the DFT code, 3 runs (33 to 49 atoms): 61 to 251 s each on one H200.", "CCSD(T) in a triple-zeta basis, and MP2 in a quadruple-zeta one, in the DFT code (3 atoms): 3 s on 4 vCPUs (AMD EPYC).", "CCSD(T) in a triple-zeta basis, and MP2 in a quadruple-zeta one, in the DFT code (16 atoms): 30 s on 16 vCPUs (AMD EPYC).", "search for the saddle point, with the learned potential OrbMol-v2 (49 atoms): 2,197 s on 4 vCPUs (AMD EPYC).", "PBE0-D3(BJ) saddle search and vibrations, in the DFT code (49 atoms): 461 s on 16 vCPUs (AMD EPYC)."]}